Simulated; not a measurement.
{"formula": "MnTi(PO4)2", "space_group": "R3", "property": "a calculation that gave no result", "of": {"calculation": "a switching path"}, "method": {"name": "a switching path, for the crystal as relaxed in r²SCAN+U (U = 1.7 eV on Mn and 1.4 eV on Ti)", "program": "The DFT code for the ground state"}, "notes": ["The remaining notes are on the crystal's structure and ground state.", "In our tests on oxides of divalent Mn or Ni, the gap in r²SCAN with a U was mostly too narrow, by up to 1.8 eV.", "r²SCAN+U can choose the wrong magnetic order, or give one to a crystal that really has none."], "caution": "The crystal's structure or ground state is in some doubt; see the notes after the results.", "structure": {"cell": {"a": 8.612, "c": 20.984}, "sites": [["Mn", "3a", 0, 0, 0], ["Mn", "3a", 0, 0, 0.142], ["Mn", "3a", 0, 0, 0.498], ["Ti", "3a", 0, 0, 0.349], ["Ti", "3a", 0, 0, 0.6437], ["Ti", "3a", 0, 0, 0.8526], ["P", "9b", 0.0351, 0.3673, 0.9118], ["P", "9b", 0.0454, 0.6735, 0.413], ["O", "9b", 0.0124, 0.2201, 0.1837], ["O", "9b", 0.0262, 0.1838, 0.919], ["O", "9b", 0.0192, 0.8382, 0.4186], ["O", "9b", 0.1458, 0.4789, 0.9704], ["O", "9b", 0.1456, 0.6717, 0.4739], ["O", "9b", 0.1691, 0.7027, 0.3562], ["O", "9b", 0.1638, 0.7, 0.7352], ["O", "9b", 0.1571, 0.4946, 0.2472]], "relaxed_in": "r²SCAN+U (U = 1.7 eV on Mn and 1.4 eV on Ti)", "starting_structure": "a calculated one from the Materials Project"}, "ground_state": {"method": "r²SCAN+U", "program": "dft", "energy_above_hull_meV_per_atom": 14, "magnetic_order": "ferrimagnetic", "kind_of_order_is_decided_in_this_method": false}, "notes_on_the_results": {"notes": ["The polarisation would be the change from a reference, a non-polar structure halfway to the reversed crystal, and each one that DFT was given couldn't be relaxed, or changed too far as it relaxed. The search found only far references, which take a large shear, or a shift of over 1.2 Å for some atom or 0.56 Å as a root mean square. A real crystal may well not switch by so long a route.", "The remaining notes are on the crystal's structure and ground state.", "The magnetic order is undecided, since the lowest states are too close to rank with confidence."]}, "run_times": {"this_calculation": ["r²SCAN+U relaxation, 2 runs (36 atoms, spin-polarised): 44 s (48 k-points, 2 steps) and 4.2 min (3×3×3 k-mesh, 29 steps) on 16 vCPUs (AMD EPYC).", "r²SCAN+U single point (36 atoms, 100 k-points, spin-polarised): 51 s on 16 vCPUs (AMD EPYC).", "Together these used 93 vCPU-minutes."]}}